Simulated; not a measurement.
{"formula": "BaY2Te4", "space_group": "Pnma", "property": "point defect", "of": {"defect": "I on Te's site", "site": ["Te", "4c", 0.3723, 0.25, 0.5292]}, "method": {"name": "HSE06 supercell at one k-point, with the atoms held where r²SCAN+rVV10 left them after a search in PBEsol, and corrected for its size", "program": "VASP 6.6.1, with our DFT code for the band gap and the permittivities, and pydefect 0.10.1 for the correction"}, "notes": ["Charges from +1 to −1 were calculated, in a supercell of 84 atoms whose images lie 13.4 Å apart. There, at one mean-value k-point, away from Γ, VASP relaxed twelve defect structures with PBEsol, and then, with r²SCAN+rVV10, the best at each charge that the defect held. A relaxation stops, often at its first step in the second functional, once it is predicted to gain under 4 meV more in the first or 8 meV in the second, and that gain is counted. One that runs out of steps may have up to 50 meV left. The size correction (after Kumagai and Oba) uses a static permittivity of 14.2 to 15.8 by axis. Of three sites it is on the one that is lowest at a charge of +1, by 0.03 and 0.05 eV in PBEsol. Its other charges were started only there, and on another site its levels may differ. Of the four sites that Te has, only three were calculated.", "Only the nearest neighbours are listed, so longer bonds may be left out.", "A shallow level's depth isn't the hybrid's own, since the model takes its mass and permittivity from the study in r²SCAN.", "The remaining notes are on the crystal's structure and ground state.", "Without spin–orbit coupling, a narrow gap in r²SCAN+rVV10 of a compound of Sb, Te, Hg or Tl can be too wide as well as too narrow.", "With spin–orbit coupling a gap in r²SCAN+rVV10 is usually too narrow, so it needn't be nearer the real one than the gap without."], "caution": "Some of these results are doubtful; see the notes after them.", "values": {"host_band_gap_eV": 1.41, "stable_charges": [1, 0], "transition_levels": [{"charges": "+1/0", "above_valence_band_eV": 1.38, "below_conduction_band_eV": 0.03, "kind": "shallow donor"}]}, "structure": {"cell": {"a": 13.708, "b": 4.458, "c": 16.193}, "sites": [["Ba", "4c", 0.2385, 0.25, 0.1695], ["Y", "4c", 0.059, 0.25, 0.3906], ["Y", "4c", 0.0815, 0.25, 0.9036], ["Te", "4c", 0.0914, 0.25, 0.5765], ["Te", "4c", 0.2956, 0.25, 0.8387], ["Te", "4c", 0.3723, 0.25, 0.5292], ["Te", "4c", 0.4726, 0.25, 0.284]], "relaxed_in": "r²SCAN+rVV10", "starting_structure": "a measured one from the Crystallography Open Database"}, "ground_state": {"method": "r²SCAN+rVV10", "program": "our DFT code", "energy_above_hull_meV_per_atom": 0, "magnetic_order": "none"}, "notes_on_the_results": {"notes": ["VASP then ran HSE06 on two of the defect's structures and on the perfect cell, with the atoms held. Those are the states that were stable in r²SCAN or might become so, and the hybrid hasn't tested any other charge. The valence-band top is the perfect cell's highest level, moved by r²SCAN's step from its k-point to the true top, and the gap of 1.4 eV is HSE06's by our DFT code. These values leave out spin–orbit coupling, which narrows the ground state's gap by 0.20 eV.", "As the Fermi level rises through the gap, the defect's charge goes from +1 to 0. (+1/0) is shallow: no deeper state of its electron was found, and a hydrogen-like model with a calculated band mass of 0.44 free-electron masses binds it by roughly 0.027 eV. No negative state was found to be stable in the gap.", "Counting from the valence-band top, the study from r²SCAN+rVV10's energies, in the same gap, has (+1/0) shallow, about 0.027 eV from the conduction-band bottom by a hydrogen-like model.", "At a charge of +1, it has 3 Y at 3.20 to 3.24 Å and 2 Ba at 3.66 Å, where Te had 3 Y at 3.08 Å and 2 Ba at 3.53 Å.", "In HSE06 some of the charge is in a band at a charge of 0, so that state is left out.", "At a charge of −1 the extra electrons spread widely from each of the search's usual starting structures that settled in PBEsol, whose conduction band lies too low. So four distorted starting structures were relaxed again at a k-point where that band lies 0.46 eV higher. None gave a settled structure with those electrons localised in the gap. A DX centre isn't ruled out.", "These further numbers aren't settled. A state at a charge of 0 isn't counted, since some of the charge is in a band. If it is counted, then by HSE06's own states, at +1 and 0, (+1/0) lies 0.16 eV inside the conduction band. The energy of so spread an electron depends on the cell. At its one k-point, the perfect crystal's lowest empty level lies 0.31 eV above the conduction-band bottom, and the electron gains up to 0.04 eV by exchange with itself.", "The remaining notes are on the crystal's structure and ground state.", "The ground state's band edges weren't searched for again with spin–orbit coupling, so its gap with that may be too wide."], "on_the_method": {"known_error": "Twenty donors' levels were 0.13 eV from measured ones on average, but the eight deeper than 0.1 eV were 0.3 off and the worst 1.2."}}, "run_times": {"this_property": ["Our DFT code, r²SCAN single point (28 atoms, 12 k-points): 37 s on 4 vCPUs (AMD EPYC).", "Our DFT code, r²SCAN single point (28 atoms, 60 k-points): 29 s on 16 vCPUs (AMD EPYC).", "Our DFT code, r²SCAN single point with band energies, 2 runs (28 atoms, 12 k-points): 16 s (bands at 7 k-points) and 62 s (bands at 76 k-points) on 16 vCPUs (AMD EPYC).", "Our DFT code, HSE06 single point with band energies (28 atoms, 6 k-points, bands at 2 k-points): 6.2 min on 32 vCPUs (Intel Xeon).", "Our DFT code, r²SCAN single point with band energies (28 atoms, 24 k-points, bands at 4 k-points): 62 s on 4 vCPUs (Intel Xeon Platinum 8259CL).", "Our DFT code, r²SCAN DFPT Γ-point phonons, permittivity and Born charges with their ground state (28 atoms, 24 k-points, further k-points of its own for the field's response): 13 s on one H100 GPU.", "pydefect, finite-size charge corrections, 12 runs: 2 to 3 s each on 4 vCPUs (AMD EPYC), summing to 33 s.", "Its runs, timed or not, include those on the perfect crystal, and the semilocal search for the defect's structures."]}}